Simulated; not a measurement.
{"series": "The resistance of grain boundaries in W (bcc): twist on (110)", "what_changes": "the twist angle. A member keeps its usual name, which may be another description of the same boundary.", "about": "These values are gathered from the members' own records, and the series may have further members that aren't given here. A pair of members is compared in the methods that have both. The methods disagree on it if two put it in opposite orders, each by more than any stated margin, and it's otherwise too close to tell if one is within that margin. Signs are counted likewise. A percentage is null where the mean size is within the margin. Agreement between methods doesn't show that they're right.", "quantities": [{"quantity": "the specific resistance at 300 K, in fΩ m²", "methods_and_checks": ["Landauer transmission from plane-wave DFT, in r²SCAN, PBEsol, LAK (the meta-GGA of Lebeda, Aschebrock and Kümmel) and PBEsol+SOC (with spin–orbit coupling), across one flat, ordered boundary that r²SCAN relaxed from potentials' proposals. The resistance leaves out the perfect crystals' ballistic one. This method missed its lab check. As a share of what measured polycrystals show for each boundary crossed, which is itself uncertain by up to twofold, the median resistance of clean coincidence boundaries was about 90% in Al, 20% in Cu and 20% in Ni. Against less certain measurements it was about 50% in Au and 80% in Mo. Aluminium's coherent twin resisted 9 times as much as in its one measurement, in each of two programs. Earlier studies by this method missed too, as real boundaries in bulk metals resisted more than the calculated ones."], "members": [{"member": "Σ9 (110) twist boundary, at 38.9°", "r²SCAN": 1.92, "PBEsol": 1.75, "LAK": 2.3, "PBEsol+SOC": 1.96}, {"member": "Σ11 (110) twist boundary, at 50.5°", "r²SCAN": 1.9, "PBEsol": 1.69, "LAK": 2.25, "PBEsol+SOC": 2.07}, {"member": "Σ3 (110) twist boundary, at 70.5°", "note": "In r²SCAN: the program didn't reach its target for the k-points.", "r²SCAN": 1.48, "PBEsol": 1.33, "LAK": 2.0, "PBEsol+SOC": 1.63}], "agreement": {"margin": 0.02, "all methods": {"on_each_member's_sign": {"agree": 3, "disagree": 0}, "on_each_pair's_order": {"agree": 2, "disagree": 1}}, "PBEsol against r²SCAN": {"on_each_member's_sign": {"agree": 3, "disagree": 0}, "on_each_pair's_order": {"agree": 2, "disagree": 0, "too_close_to_tell": 1}, "mean_difference": -0.177, "mean_absolute_difference_as_percent_of_the_mean_size": 10.0, "mean_absolute_difference_in_changes_between_members_as_percent_of_their_mean_size": 13.6}, "LAK against r²SCAN": {"on_each_member's_sign": {"agree": 3, "disagree": 0}, "on_each_pair's_order": {"agree": 2, "disagree": 0, "too_close_to_tell": 1}, "mean_difference": 0.417, "mean_absolute_difference_as_percent_of_the_mean_size": 23.6, "mean_absolute_difference_in_changes_between_members_as_percent_of_their_mean_size": 38.6}, "PBEsol+SOC against r²SCAN": {"on_each_member's_sign": {"agree": 3, "disagree": 0}, "on_each_pair's_order": {"agree": 2, "disagree": 0, "too_close_to_tell": 1}, "mean_difference": 0.12, "mean_absolute_difference_as_percent_of_the_mean_size": 6.8, "mean_absolute_difference_in_changes_between_members_as_percent_of_their_mean_size": 29.5}}}]}